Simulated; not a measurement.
{"formula": "Rb3K2AuSb2", "space_group": "R-3m", "property": "effective masses", "method": {"name": "r²SCAN+rVV10 without spin–orbit coupling or phonons, as the bare bands' conductivity masses, averaged over each edge's carriers at 300 K", "program": "The DFT code and BoltzTraP2 26.3.1", "known_error": "In our tests against HSE06 with spin–orbit coupling, r²SCAN's mean masses were 8% off for the electrons of 12 semiconductors and 13% off for the holes of nine, which were mostly too light."}, "notes": ["A carrier's mass is the harmonic mean over directions.", "The distance to the next band is the least at one k-point, among the states within 0.1 eV of the edge.", "Spin–orbit coupling on its heavy atoms can change the masses markedly.", "Spin–orbit coupling splits a degenerate valence top, and can make the holes' density-of-states mass lighter.", "Coordinates of k are in the reciprocal axes of the conventional cell.", "The remaining notes are on the crystal's structure and ground state.", "The gap in r²SCAN+rVV10 is typically 20 to 30% too narrow, by our tests.", "With spin–orbit coupling a gap in r²SCAN+rVV10 is usually too narrow, so it needn't be nearer the real one than the gap without."], "structure": {"cell": {"a": 6.016, "c": 28.842}, "sites": [["Rb", "3a", 0, 0, 0], ["Rb", "6c", 0, 0, 0.1362], ["K", "6c", 0, 0, 0.2841], ["Au", "3b", 0, 0, 0.5], ["Sb", "6c", 0, 0, 0.408]], "relaxed_in": "r²SCAN+rVV10", "starting_structure": "a calculated one from the Open Quantum Materials Database"}, "values": {"electron_mass_mₑ": 0.23, "electron_masses_by_direction_mₑ": {"in the ab plane": 0.25, "along c": 0.19}, "electron_density_of_states_mass_mₑ": 0.23, "effective_density_of_conduction_states_at_300_K_per_cm3": 2.7e+18, "conduction_bottom_at": "Γ", "distance_to_the_next_conduction_band_eV": 0.92, "hole_mass_mₑ": 1.9, "hole_masses_by_direction_mₑ": {"in the ab plane": 3.2, "along c": 1.1}, "hole_density_of_states_mass_mₑ": 4.2, "effective_density_of_valence_states_at_300_K_per_cm3": 2.1e+20, "valence_top_at": "zone-boundary point k = (0, 0, 1.5)", "distance_to_the_next_valence_band_eV": 0.0}, "ground_state": {"method": "r²SCAN+rVV10", "program": "dft", "energy_above_hull_meV_per_atom": 0, "magnetic_order": "none"}, "notes_on_the_results": {"notes": ["Two bands meet at the valence top, to within 5 meV."]}, "run_times": {"this_property": ["r²SCAN+rVV10 single point with band energies, 2 runs (8 atoms, 32 k-points): 18 s (bands at 55 k-points) and 28 s (bands at 28 k-points) on 4 vCPUs.", "r²SCAN+rVV10 single point with band energies, 4 runs (8 atoms, 32 k-points): from 8 s (bands at 192 k-points) to 16 s (bands at 320 k-points) on 16 vCPUs (AMD EPYC), summing to 47 s.", "BoltzTraP2, band interpolation and Boltzmann transport (8 atoms, 3 bands, 411 irreducible k-points): 14 s on 4 vCPUs (AMD EPYC).", "Together these used 17 vCPU-minutes."]}}